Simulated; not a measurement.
{"formula": "Sc4Mg3Pt", "space_group": "P4/mmm", "property": "relaxed structure and formation energy", "method": {"name": "r²SCAN", "program": "dft", "known_error": "On alloys and other crystals with few anions or none in our tests, it missed measured formation enthalpies by 0.05 eV per atom and volumes by 1.5% on average. Its competing phases and elements may have used any of our builds. Put on one zero, their energies agreed within 0.13 meV per atom in nine of ten, but about one magnetic run in fifty ended in another state."}, "notes": ["A learned potential took the relaxation's first steps, and DFT finished it. No distortion of lower symmetry was looked for, except any that an order of spins or orbitals brings, so the crystal may be unstable against one.", "The values with spin–orbit coupling rest on a further run, with no atom moved and the spins started along c. All the others leave it out.", "The hull is built from a list of measured and predicted phases of these elements, in the same method. Most of those were relaxed by a learned potential and then loosely by DFT, which in a few left the potential's cell as it was.", "In our tests the cohesive energies of 22 transition metals missed by 0.4 eV per atom on average, and a compound carries its elements' errors in proportion.", "The states at the Fermi level are averaged over about 0.1 eV.", "A label such as Sc1 counts that element's sites, in the structure's order.", "The formation energy is relative to hcp Sc (ferromagnetic in r²SCAN, unlike the real metal; the moments lower that metal by about 40 meV per Sc atom), hcp Mg and fcc Pt.", "Our list of phases has no other structure of this formula, so none was compared."], "caution": "Some of these results are doubtful; see the notes after them.", "values": {"formation_energy_eV_per_atom": -0.371, "energy_above_hull_meV_per_atom": 45, "cohesive_energy_eV_per_atom": 3.74, "band_gap_eV": 0.0, "states_at_fermi_level_per_eV_per_atom": 0.65, "unenhanced_sommerfeld_coefficient_mJ_per_K2_per_mol_of_atoms": 1.54, "density_g_per_cm3": 4.3, "volume_Å3_per_atom": 21.64, "magnetic_order": "antiferromagnetic", "kind_of_order_is_decided_in_this_method": false, "net_moment_μB_per_formula_unit": 0.0, "formation_energy_with_spin_orbit_eV_per_atom": -0.366, "band_gap_with_spin_orbit_eV": 0.0, "states_at_fermi_level_with_spin_orbit_per_eV_per_atom": 0.65, "dimensions_of_bonding": 3, "is_polar": false, "nearest_neighbours_Å": {"Sc–Pt": 2.86, "Sc–Mg": 3.08}, "neighbours": {"Sc1": "8 Mg (4 at 3.08 and 4 at 3.12 Å) and 4 Sc at 3.45 Å", "Sc2": "4 Pt at 2.86 Å, 5 Sc (1 at 3.00 and 4 at 3.45 Å) and 4 Mg at 3.12 Å", "Mg1": "8 Sc at 3.12 Å and 4 Mg at 3.45 Å", "Mg2": "8 Sc (4 at 3.08 and 4 at 3.12 Å), 4 Mg at 3.45 Å and 1 Pt at 3.45 Å", "Pt": "8 Sc at 2.86 Å, 4 Pt at 3.45 Å and 2 Mg at 3.45 Å"}, "lowest_mixture_of_other_formulas": [{"formula": "ScMg", "space_group": "Pm-3m", "share_of_atoms": 0.375, "formation_energy_eV_per_atom": -0.039, "structure_is_from": "the Materials Project"}, {"formula": "Sc2Pt", "space_group": "Pnma", "share_of_atoms": 0.375, "formation_energy_eV_per_atom": -1.047, "structure_is_from": "the Materials Project"}, {"formula": "ScMg3", "space_group": "P6_3/mmc", "share_of_atoms": 0.25, "formation_energy_eV_per_atom": -0.033, "structure_is_from": "the Materials Project"}], "energy_above_that_mixture_meV_per_atom": 45}, "structure": {"cell": {"a": 3.446, "c": 14.575}, "sites": [["Sc", "2g", 0, 0, 0.1337], ["Sc", "2g", 0, 0, 0.397], ["Mg", "1c", 0.5, 0.5, 0], ["Mg", "2h", 0.5, 0.5, 0.263], ["Pt", "1d", 0.5, 0.5, 0.5]], "relaxed_in": "r²SCAN", "before_relaxation": {"source": "a calculated one from the Alexandria database", "space_group": "P4/mmm", "cell": {"a": 3.469, "c": 14.385}, "sites": [["Sc", "2g", 0, 0, 0.1329], ["Sc", "2g", 0, 0, 0.3953], ["Mg", "1c", 0.5, 0.5, 0], ["Mg", "2h", 0.5, 0.5, 0.2624], ["Pt", "1d", 0.5, 0.5, 0.5]]}}, "notes_on_the_results": {"notes": ["The magnetic order is undecided, since the lowest states are too close to rank with confidence. DFT often gives a metal weak moments that the real one lacks, so this one's may not be real."]}, "run_times": {"relaxation_and_ground_state": ["The learned potential PET-MAD, first guess at the structure, which DFT may not use (8 atoms): 28 s on 4 vCPUs (AMD EPYC).", "r²SCAN single point, 14 runs: from 10 s (8 atoms, 196 k-points, light settings) to 60 s (8 atoms, 512 k-points, spin-polarised) on 4 vCPUs (AMD EPYC), summing to 6.8 min.", "r²SCAN single point, 4 runs (16 atoms, 128 k-points, spin-polarised, light settings): 14 to 23 s each on 16 vCPUs (AMD EPYC), summing to 76 s.", "r²SCAN relaxation (8 atoms, 256 k-points, spin-polarised, 6 steps): 18 s on 16 vCPUs (AMD EPYC).", "r²SCAN single point with band energies (8 atoms, 512 k-points, bands at 141 k-points, spin-polarised): 24 s on 16 vCPUs (AMD EPYC).", "r²SCAN single point with density of states (8 atoms, 98 k-points, 784-point k-mesh for the density of states, spin-polarised): 18 s on 16 vCPUs (AMD EPYC).", "r²SCAN+SOC single point with density of states (8 atoms, 98 k-points, 784-point k-mesh for the density of states): 22 s on 16 vCPUs (AMD EPYC).", "Together these used 71 vCPU-minutes."]}}